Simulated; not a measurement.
{"film": "amorphous In–Ga–Zn oxide (In:Ga:Zn = 1:2:1)", "defect": "one added H", "method": "Plane-wave PAW DFT in VASP 6.6.1, with the potentials In_d, Ga_d_GW, Zn, O and H, at 450 eV, in a periodic amorphous cell of about 72 metal atoms, made self-consistent at the one k-point (¼, ¼, ¼). Each run begins with a rough one in PBEsol, which in a charged cell gives a BRMIX warning, as it starts from neutral atoms. Every run is a single point at a structure that r²SCAN relaxed in our DFT code, in a cell that a learned potential had quenched. A defect's structure is a minimum from a search about one site. It needn't be the lowest there, nor its charge the stable one. The cell has one defect for about 100 O, and a uniform background cancels any charge. Its O are matched to the perfect film's by the least movement, which also names any vacant site, and a distance from the defect is from the nearest of that site and its H. r²SCAN and LAK are meta-GGAs, and HSE06 is a screened hybrid. A quadrupole coupling, as NMR sees it, is C_Q = eQV_zz/h, where V_zz is the largest principal value in size of the electric field gradient at the nucleus, with the atoms at rest and no spin. η is that tensor's asymmetry, from 0 to 1, and near 1 the sign of C_Q means little. Q is 2.85783 for ²H, −25.58 for ¹⁷O, 772 for ¹¹⁵In, 107 for ⁷¹Ga and 122 for ⁶⁷Zn, in mb (Pyykkö, Mol. Phys. 116, 1328, 2018), the last good to 8%. The cores are frozen, so their polarisation is left out. The atoms described are any H, any hydroxyl's O, the nearest metal to any H on metal and, where electrons are trapped, the nearby metal or pair of metals whose spheres gain most s electrons in r²SCAN. Beside an H, those must also match the metals that hold the electrons in our DFT code. If that leaves no O or no metal, the most changed one is added, which is that within 4 Å whose 1s level the defect moves most, up or down. In, Ga and Zn count as bonded to O within 2.65, 2.35 and 2.5 Å, and to H within 2.45, 2.2 and 2.25, and H to O within 1.3.", "film's_making": "The film is modelled by 8 cubic, periodic and stoichiometric cells of 171 atoms, with no surface and no hydrogen of their own. A learned potential cooled each from a melt, at 10 K/ps from 1,900 to 700 K, at no pressure. r²SCAN relaxed the cells to zero pressure, though a cube keeps a shear stress of about 1 GPa, and aged them: it put a vacancy (neutral, and +2) or a proton at each O, or a hydride beside each metal atom, relaxed, undid that and relaxed again, and kept any form that was over 0.04 eV lower with no O–O or metal–metal bond. A wider search can still find lower ones. A sputtered or ALD film isn't made so, and its structure may differ.", "known_errors": "Against PySCF's r²SCAN with all electrons in 11 small molecules, the gradients at In, Ga and Zn were on average 10 to 12% too small with the usual potentials, and 2 to 4% with semicore ones, which free the next s and p shells. With either they were about 4% too small at O, and 3% too large at H. In four cells of amorphous InGaZnO₄, semicore potentials raised In's by 10%, Ga's by 9% and Zn's by 4%. No value here is corrected for that. In five defects' cells with the usual potentials, a cutoff of 600 eV or four k-points moved an element's in r²SCAN by under 1% on average. No larger cell was tried, and no second code has repeated a film.", "lab_check": "Against seven measured couplings of Zn, Ga and O in crystalline oxides and hydroxides, r²SCAN's median miss was 20%, which misses our bar of 15%, LAK's 20% and HSE06's 18%. r²SCAN's were 20 to 26% too small at three Ga, 43% at the one Zn, and up to 17% too large at three O. With semicore potentials, which we tried afterwards, its median miss was 18%. We found none at In or H, or in a film.", "series": "Quadrupole couplings: added H atoms in amorphous In–Ga–Zn oxide (In:Ga:Zn = 1:2:1)", "cell": {"name": "cell 3, site 118", "atoms_with_no_defect": "In18 Ga36 Zn18 O99", "side_Å": 12.83, "film's_density_g/cm³": 5.66}, "charge": "−1", "hydrogen_is": "a hydroxyl", "atoms_within_4_Å_of_the_defect_or_described_below,_by_their_numbers_in_this_cell,_xyz_in_Å": "H 171: 0.00 0.00 0.00; O 141: -0.07 -0.98 -0.11; O 118: 0.11 1.65 0.34; Zn 69: 0.72 -1.40 1.73; Zn 62: -1.54 1.28 1.35; Ga 49: 1.09 1.84 -1.25; In 7: 1.31 -1.50 -1.75; O 110: 2.16 0.38 -1.54; O 105: -0.49 -0.16 2.65; O 165: -2.86 -0.01 0.70; In 0: -2.18 -2.01 0.17; O 84: 2.57 -1.01 1.11; O 113: -0.26 -0.98 -3.02; O 161: 0.25 2.01 -2.84; Ga 44: -0.90 0.72 -3.37; Zn 54: -3.35 1.02 -0.86; O 93: -2.54 0.84 -2.62; In 13: 0.94 3.51 0.96; O 87: -2.72 2.69 -0.12; O 123: 1.79 -3.32 -0.80; O 97: 2.30 3.07 -0.64; In 10: 3.86 0.29 -0.39; Ga 32: 0.47 0.92 3.79; O 83: -2.83 -1.99 -1.86; O 162: 0.99 -3.27 1.96; In 15: -0.18 -3.97 0.36", "about_this_form": ["Its H is bonded as at charge +1, and metals nearby trap the two further electrons. Except in Ga-rich films with no In, such forms nearly always lie over their site's form at +1 in HSE06, even with the Fermi level at the conduction edge."], "nuclei": [{"nucleus": "²H of atom 171", "is": "a hydroxyl's H", "neighbours_(and_how_many_O_each_metal_has)": "nearest O at 0.990 and 1.69 Å; its O has Zn at 2.06 Å (4 O), In at 2.21 Å (5 O), In at 2.37 Å (5 O)", "C_Q_MHz": {"r²SCAN": 0.218, "LAK": 0.216, "HSE06": 0.219}, "η": {"r²SCAN": 0.08, "LAK": 0.08, "HSE06": 0.08}}, {"nucleus": "¹⁷O of atom 141", "is": "a hydroxyl's O", "neighbours_(and_how_many_O_each_metal_has)": "Zn at 2.06 Å (4 O), In at 2.21 Å (5 O), In at 2.37 Å (5 O); H at 0.990 Å", "from_the_defect_Å": 0.99, "in_the_perfect_film": "Zn at 2.05 Å (4 O), In at 2.09 Å (5 O), In at 2.20 Å (5 O), In at 2.26 Å (6 O)", "moved_from_there_Å": 1.14, "in_the_perfect_film_in_r²SCAN": {"C_Q_MHz": -2.71, "η": 0.48}, "C_Q_MHz": {"r²SCAN": -4.54, "LAK": -4.85, "HSE06": -4.54}, "η": {"r²SCAN": 0.58, "LAK": 0.49, "HSE06": 0.62}}, {"nucleus": "¹¹⁵In of atom 15", "is": "a metal with a share of the trapped electrons", "neighbours": "O at 2.10, 2.17, 2.38 and 2.42 Å; nearest metal In at 2.81 Å", "from_the_defect_Å": 3.99, "in_the_perfect_film": "O at 2.03, 2.05, 2.21, 2.26, 2.39 and 2.49 Å; nearest metal Zn at 3.02 Å", "moved_from_there_Å": 0.6, "s_electrons_gained_in_r²SCAN": 0.16, "in_the_perfect_film_in_r²SCAN": {"C_Q_MHz": -406, "η": 0.61}, "C_Q_MHz": {"r²SCAN": 314, "LAK": 322, "HSE06": 333}, "η": {"r²SCAN": 0.51, "LAK": 0.52, "HSE06": 0.5}}, {"nucleus": "¹¹⁵In of atom 0", "is": "a metal with a share of the trapped electrons", "neighbours": "O at 2.14, 2.17, 2.28, 2.37 and 2.40 Å; nearest metal In at 2.81 Å", "from_the_defect_Å": 2.97, "in_the_perfect_film": "O at 2.09, 2.09, 2.11, 2.19 and 2.24 Å; nearest metal Zn at 3.09 Å", "moved_from_there_Å": 0.24, "s_electrons_gained_in_r²SCAN": 0.08, "in_the_perfect_film_in_r²SCAN": {"C_Q_MHz": 218, "η": 0.67}, "C_Q_MHz": {"r²SCAN": -259, "LAK": -274, "HSE06": -277}, "η": {"r²SCAN": 0.72, "LAK": 0.68, "HSE06": 0.7}}], "other_atoms_within_4_Å": {"columns": "the atom (and its neighbours), its distance from the defect in Å, C_Q in MHz in the perfect film in r²SCAN, the same here in r²SCAN, LAK and HSE06, and η here in r²SCAN", "rows": ["O 118 (InGaZn) 1.69 5.47 5.51 5.14 5.72 0.44", "Zn 69 (4 O) 2.35 14.9 22.4 22.8 22.8 0.87", "Zn 62 (5 O) 2.41 -18.4 16.7 17.2 17.3 0.60", "Ga 49 (4 O) 2.47 9.8 -13.8 -13.9 -14.4 0.64", "In 7 (5 O) 2.65 170 115 -113 -121 0.99", "O 110 (In2Ga) 2.68 4.92 4.41 4.09 4.64 0.04", "O 105 (GaZn3) 2.70 1.75 1.85 1.79 1.90 0.67", "O 165 (InZn3) 2.95 -1.59 -1.53 -1.53 -1.51 0.33", "O 84 (InGa2Zn) 2.98 4.24 3.84 3.65 3.93 0.70", "O 113 (InGa2) 3.18 4.83 5.26 4.90 5.47 0.48", "O 161 (Ga2Zn) 3.48 4.96 5.27 4.94 5.43 0.53", "Ga 44 (4 O) 3.56 -11.8 -9.2 -9.2 -9.6 0.36", "Zn 54 (4 O) 3.60 21.1 22.5 22.9 23.0 0.70", "O 93 (Ga2Zn) 3.74 5.19 5.52 5.17 5.69 0.31", "In 13 (6 O) 3.75 268 251 249 262 0.90", "O 87 (InGaZn2) 3.83 3.61 3.61 3.39 3.76 0.59", "O 123 (In3Ga) 3.86 1.58 2.14 2.13 2.19 0.53", "O 97 (In2Ga) 3.89 3.75 3.93 3.70 4.08 0.41", "In 10 (6 O) 3.89 232 -225 -223 -235 0.97", "Ga 32 (4 O) 3.93 7.0 6.3 6.3 6.5 0.45", "O 83 (In2Ga) 3.93 4.77 4.34 4.03 4.57 0.93", "O 162 (InGaZn) 3.94 3.58 4.18 3.92 4.32 0.54"]}, "run_times": ["r²SCAN ground state, with core levels and field gradients, in VASP, 2 runs (171 to 172 atoms): 717 to 829 s each on 16 vCPUs (AMD EPYC, Intel Xeon).", "LAK ground state, with core levels and field gradients, in VASP (172 atoms): 903 s on 16 vCPUs (AMD EPYC).", "HSE06 ground state, with core levels and field gradients, in VASP (172 atoms): 3,663 s on 16 vCPUs (AMD EPYC)."]}